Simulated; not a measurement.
{"formula": "Y4RhCu2Zn", "space_group": "R-3m", "property": "relaxed structure and formation energy", "method": {"name": "r²SCAN", "program": "dft", "known_error": "On alloys and other crystals with few anions or none in our tests, it missed measured formation enthalpies by 0.05 eV per atom and volumes by 1.5% on average. Its competing phases and elements may have used any of our builds. Put on one zero, their energies agreed within 0.13 meV per atom in nine of ten, but about one magnetic run in fifty ended in another state."}, "notes": ["A learned potential took the relaxation's first steps, and DFT finished it. No distortion of lower symmetry was looked for, except any that an order of spins or orbitals brings, so the crystal may be unstable against one.", "The hull is built from a list of measured and predicted phases of these elements, in the same method. Most of those were relaxed by a learned potential and then loosely by DFT, which in a few left the potential's cell as it was.", "In our tests the cohesive energies of 22 transition metals missed by 0.4 eV per atom on average, and a compound carries its elements' errors in proportion.", "The states at the Fermi level are averaged over about 0.1 eV.", "A label such as Y1 counts that element's sites, in the structure's order.", "The formation energy is relative to hcp Y (ferromagnetic in r²SCAN, unlike the real metal; the moments lower that metal by about 40 meV per Y atom), fcc Rh, fcc Cu and hcp Zn.", "Our list of phases has no other structure of this formula, so none was compared."], "structure": {"cell": {"a": 4.919, "c": 24.055}, "sites": [["Y", "6c", 0, 0, 0.1212], ["Y", "6c", 0, 0, 0.3718], ["Rh", "3a", 0, 0, 0], ["Cu", "6c", 0, 0, 0.2453], ["Zn", "3b", 0, 0, 0.5]], "relaxed_in": "r²SCAN", "before_relaxation": {"source": "a calculated one from the Alexandria database", "space_group": "R-3m", "cell": {"a": 4.945, "c": 24.248}, "sites": [["Y", "6c", 0, 0, 0.1212], ["Y", "6c", 0, 0, 0.3718], ["Rh", "3a", 0, 0, 0], ["Cu", "6c", 0, 0, 0.245], ["Zn", "3b", 0, 0, 0.5]]}}, "values": {"formation_energy_eV_per_atom": -0.437, "energy_above_hull_meV_per_atom": 13, "cohesive_energy_eV_per_atom": 4.33, "band_gap_eV": 0.0, "states_at_fermi_level_per_eV_per_atom": 0.61, "unenhanced_sommerfeld_coefficient_mJ_per_K2_per_mol_of_atoms": 1.43, "density_g_per_cm3": 6.43, "volume_Å3_per_atom": 21.01, "magnetic_order": "none", "dimensions_of_bonding": 3, "is_polar": false, "nearest_neighbours_Å": {"Y–Rh": 2.91, "Y–Cu": 2.95, "Y–Zn": 3.04}, "neighbours": {"Y1": "1 Rh at 2.91 Å, 4 Cu (3 at 2.95 and 1 at 2.99 Å), 3 Zn at 3.04 Å and 6 Y (3 at 3.47 and 3 at 3.59 Å)", "Y2": "3 Rh at 2.99 Å, 4 Cu (1 at 3.04 and 3 at 3.08 Å), 1 Zn at 3.08 Å and 6 Y (3 at 3.39 and 3 at 3.47 Å)", "Rh": "8 Y (2 at 2.91 and 6 at 2.99 Å) [cube]", "Cu": "8 Y at 2.95 to 3.08 Å and 3 Zn at 3.41 Å", "Zn": "8 Y (6 at 3.04 and 2 at 3.08 Å) and 6 Cu at 3.41 Å"}, "shortest_distances_of_other_pairs_Å": {"Rh–Cu": 3.54}, "lowest_mixture_of_other_formulas": [{"formula": "Y2RhCu", "space_group": "P2_1/m", "share_of_atoms": 0.4, "formation_energy_eV_per_atom": -0.583, "structure_is_from": "OQMD"}, {"formula": "YCu", "space_group": "Pnma", "share_of_atoms": 0.3, "formation_energy_eV_per_atom": -0.242, "structure_is_from": "the Materials Project"}, {"formula": "Y6RhZn5", "space_group": "Cmmm", "share_of_atoms": 0.3, "formation_energy_eV_per_atom": -0.479, "structure_is_from": "Alexandria"}], "energy_above_that_mixture_meV_per_atom": 13}, "notes_on_the_results": {"notes": ["No lower state came from starting with parallel spins."]}, "run_times": {"relaxation_and_ground_state": ["The learned potential PET-MAD, first guess at the structure, which DFT may not use (8 atoms): 14 s on 4 vCPUs (AMD EPYC).", "r²SCAN single point, 5 runs (8 atoms): from 7 s (196 k-points, light settings) to 13 s (196 k-points, spin-polarised, light settings) on 4 vCPUs (AMD EPYC), summing to 53 s.", "r²SCAN relaxation (8 atoms, 256 k-points, 5 steps): 6 s on 16 vCPUs (AMD EPYC).", "r²SCAN single point with band energies (8 atoms, 256 k-points, bands at 150 k-points): 9 s on 16 vCPUs (AMD EPYC).", "Together these used 8.5 vCPU-minutes."]}}